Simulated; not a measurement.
{"formula": "TiSi2O6", "space_group": "C2/c", "property": "point defect", "of": {"defect": "Cl on O's site", "site": ["O", "8f", 0.1397, 0.2422, 0.2226]}, "method": {"name": "HSE06 supercell at one k-point, with the atoms held where r²SCAN left them after a search in PBEsol, and corrected for its size", "program": "VASP 6.6.1, with our DFT code for the band gap and the permittivities, and pydefect 0.10.1 for the correction"}, "notes": ["Only the nearest neighbours are listed, so longer bonds may be left out.", "In such a compound of Ti, HSE06's gap may be too wide as well as too narrow, and the levels' depths err with it.", "The remaining notes are on the crystal's structure and ground state.", "In a wide-gap oxide of Ti, V, Nb, Ta, Mo or W, the gap in r²SCAN is typically 0 to 15% below the measured edge of absorption, by our tests."], "caution": "Some of these results are doubtful; see the notes after them.", "values": {"host_band_gap_eV": 5.21, "stable_charges": [1, 0], "further_charges_may_be_stable": true, "transition_levels": [{"charges": "+1/0", "above_valence_band_eV": 3.72, "below_conduction_band_eV": 1.49}]}, "structure": {"cell": {"a": 9.615, "b": 8.729, "c": 5.312, "beta": 109.93}, "sites": [["Ti", "4e", 0, 0.1083, 0.25], ["Si", "8f", 0.2017, 0.4164, 0.2499], ["O", "8f", 0.1166, 0.0697, 0.6332], ["O", "8f", 0.1397, 0.2422, 0.2226], ["O", "8f", 0.1419, 0.4931, 0.9574]], "relaxed_in": "r²SCAN", "starting_structure": "a calculated one from the Materials Project"}, "ground_state": {"method": "r²SCAN", "program": "our DFT code", "energy_above_hull_meV_per_atom": 24, "magnetic_order": "none"}, "notes_on_the_results": {"notes": ["Charges from +1 to −1 were calculated, in a supercell of 72 atoms whose images lie 9.6 Å apart. There, at one mean-value k-point, away from Γ, VASP relaxed 13 defect structures with PBEsol, and then, with r²SCAN, the best at each charge that the defect held. A relaxation stops, often at its first step in the second functional, once it is predicted to gain under 4 meV more in the first or 8 meV in the second, and that gain is counted. One that runs out of steps may have up to 50 meV left. The size correction (after Kumagai and Oba) uses a static permittivity of 7.9 to 10.0 by axis. Of three sites it is on the one that is lowest at a charge of +1, by 0.16 and 0.79 eV in PBEsol. Its other charges were started only there, and on another site its levels may differ.", "VASP then ran HSE06 on three of the defect's structures and on the perfect cell, with the atoms held. Those are the states that were stable in r²SCAN or might become so, and the hybrid hasn't tested any other charge. The valence-band top is the perfect cell's highest level, moved by r²SCAN's step from its k-point to the true top, and the gap of 5.2 eV is HSE06's by our DFT code.", "As the Fermi level rises through the gap, the defect's charge goes from +1 to 0. (+1/0) lies 3.72 eV above the valence-band top and 1.49 eV below the conduction-band bottom. No negative state was found to be stable in the gap (but no starting structure put a second electron into the first one's distortion).", "Counting from the valence-band top, the study from r²SCAN's energies, in the same gap, has (+1/0) at 3.52 eV. That study's energy at a charge of 0 isn't plain r²SCAN's, whose self-interaction tends to spread a carrier. The trapped electron's energy is taken from its orbital, as calculated in the same structure without that carrier.", "At a charge of +1, it has 1 Si at 2.04 Å and 1 Ti at 2.46 Å, where O had 1 Si at 1.62 Å and 1 Ti at 1.82 Å, and lies 0.6 Å off the site. At a charge of 0, with one unpaired electron and 93% of the atoms' spin on one Ti, it has 1 Si at 2.03 Å and 1 Ti at 2.45 Å, where O had 1 Si at 1.62 Å and 1 Ti at 1.82 Å, and lies 0.7 Å off the site.", "With self-interaction taken out, the study in r²SCAN traps an electron 1.70 eV from the conduction-band bottom, at a charge of 0. Methods can differ by half an eV or more on such a carrier, even on one structure.", "At a charge of −1 the extra electrons spread widely from each of the search's usual starting structures that settled in PBEsol, whose conduction band lies too low. A DX centre isn't ruled out."], "on_the_method": {"known_error": "Twenty donors' levels were 0.13 eV from measured ones on average, but the eight deeper than 0.1 eV were 0.3 off and the worst 1.2."}}, "run_times": {"this_property": ["Our DFT code, r²SCAN single point (18 atoms, 48 k-points): 3 s on 16 vCPUs (AMD EPYC).", "Our DFT code, HSE06 single point with band energies (18 atoms, 30 k-points, bands at 3 k-points): 72 s on 16 vCPUs (Intel Xeon).", "Our DFT code, r²SCAN single point with band energies (18 atoms, 96 k-points, bands at 4 k-points): 2 s on one H100 GPU.", "Our DFT code, r²SCAN DFPT Γ-point phonons, permittivity and Born charges with their ground state (18 atoms, 48 k-points, further k-points of its own for the field's response): 4 s on one H100 GPU.", "pydefect, finite-size charge corrections, 17 runs: 2 to 5 s each on 4 vCPUs (AMD EPYC), summing to 51 s.", "Its runs, timed or not, include those on the perfect crystal, and the semilocal search for the defect's structures."]}}